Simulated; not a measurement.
{"formula": "C4H7LiO2", "space_group": "P2_1/c", "property": "effective masses", "method": {"name": "r²SCAN+rVV10 without spin–orbit coupling or phonons, as the bare bands' conductivity masses, averaged over each edge's carriers at 300 K", "program": "The DFT code and BoltzTraP2 26.3.1"}, "notes": ["The layers lie in the bc plane.", "A carrier's mass is the harmonic mean over directions.", "The distance to the next band is the least at one k-point, among the states within 0.1 eV of the edge.", "A density-of-states mass gives the effective density of states at 300 K, and can lie under the conductivity mass where a band isn't parabolic.", "Values are capped at 50 mₑ. A heavier mass is only rough, and the interpolation's noise can make it far too light.", "Coordinates of k are in the reciprocal axes of the conventional cell.", "The remaining notes are on the crystal's structure and ground state.", "The gap in r²SCAN+rVV10 is typically 20 to 30% too narrow, by our tests."], "caution": "Some of these results are doubtful; see the notes after them.", "structure": {"cell": {"a": 11.589, "b": 4.889, "c": 8.596, "beta": 93.14}, "sites": [["Li", "4e", 0.0013, 0.0983, 0.1442], ["H", "4e", 0.1632, 0.139, 0.3812], ["H", "4e", 0.2428, 0.2297, 0.5506], ["H", "4e", 0.272, 0.7019, 0.363], ["H", "4e", 0.3504, 0.7248, 0.038], ["H", "4e", 0.3537, 0.1225, 0.2408], ["H", "4e", 0.4304, 0.2017, 0.4178], ["H", "4e", 0.4667, 0.5934, 0.8126], ["C", "4e", 0.1207, 0.5891, 0.0781], ["C", "4e", 0.2097, 0.0528, 0.4847], ["C", "4e", 0.3075, 0.6301, 0.9348], ["C", "4e", 0.3947, 0.0332, 0.3466], ["O", "4e", 0.0714, 0.048, 0.6805], ["O", "4e", 0.0971, 0.6639, 0.5486]], "relaxed_in": "r²SCAN+rVV10", "starting_structure": "a measured one from the Crystallography Open Database"}, "values": {"electron_mass_mₑ": 3.4, "electron_masses_by_direction_mₑ": {"along b": 2.1, "along c": 2.5, "normal to the bc plane": "over 50"}, "electron_mass_within_layers_mₑ": 2.3, "electron_density_of_states_mass_mₑ": 3.7, "effective_density_of_conduction_states_at_300_K_per_cm3": 1.8e+20, "conduction_bottom_at": "Γ", "distance_to_the_next_conduction_band_eV": 0.19, "hole_mass_mₑ": 30, "hole_masses_by_direction_mₑ": {"along b": 20, "at 4° from c": 21, "at 4° from the normal to the bc plane": "over 50"}, "hole_mass_within_layers_mₑ": 21, "hole_density_of_states_mass_mₑ": 18, "effective_density_of_valence_states_at_300_K_per_cm3": 2e+21, "valence_top_at": "zone-boundary point k = (0.5, 0, 0)", "distance_to_the_next_valence_band_eV": 0.0}, "ground_state": {"method": "r²SCAN+rVV10", "program": "dft", "energy_above_hull_meV_per_atom": 56, "magnetic_order": "none"}, "notes_on_the_results": {"notes": ["The conduction band comes within 0.02 eV of its bottom at the zone-boundary point k = (0.5, 0, 0) too.", "Electrons, whose edge lies at Γ: 2.10 mₑ along b, 2.54 along c and 120 normal to the bc plane, with a harmonic mean of 3.42. Within the layers the mass runs from 2.10 mₑ along b to 2.54 along c, with a harmonic mean of 2.30. Their band comes within 0.02 eV of that edge at the zone-boundary point k = (0.5, 0, 0), where the gap counts as direct. Their density-of-states mass, with all bands and valleys, is 3.69 mₑ. At the edge's own wavevector, the next band lies 0.39 eV higher. Among the states within 0.1 eV of the edge, that vertical distance falls to about 0.19 eV.", "Holes, whose edge lies at the zone-boundary point k = (0.5, 0, 0): 20.5 mₑ along b, 21.3 at 4° from c and 210 at 4° from the normal to the bc plane, with a harmonic mean of 29.8. Within the layers the mass runs from 20.5 mₑ along b to 21.4 along c, with a harmonic mean of 20.9. Their density-of-states mass, with all bands and valleys, is 18.4 mₑ. At the edge's own wavevector, the next band lies 0.09 eV lower. Among the states within 0.1 eV of the edge, that vertical distance falls to zero.", "HSE06 puts the valence top at Γ, so the holes' masses may differ from these.", "The remaining notes are on the crystal's structure and ground state.", "Its volume ends 5% smaller than in the measured structure from which it began. The calculation leaves out thermal and zero-point expansion."], "on_the_method": {"known_error": "We have no test on bands as narrow as its electrons' and holes', whose masses depend strongly on the functional, and whose real carriers often hop as small polarons."}}, "run_times": {"this_property": ["r²SCAN+rVV10 single point with band energies, 6 runs (56 atoms, 24 k-points): from 7 s (bands at 5 k-points) to 40 s (bands at 225 k-points) on 16 vCPUs (AMD EPYC), summing to 2.5 min.", "BoltzTraP2, band interpolation and Boltzmann transport (56 atoms, 11 bands, 342 irreducible k-points): 12 s on 4 vCPUs (Intel Xeon).", "Together these used 41 vCPU-minutes."]}}